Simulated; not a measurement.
{"formula": "Sc2Au", "space_group": "Pnma", "property": "relaxed structure and formation energy", "method": {"name": "r²SCAN", "program": "our DFT code", "known_error": "On alloys and other crystals with few anions or none in our tests, it missed measured formation enthalpies by 0.05 eV per atom and volumes by 1.5% on average. Its competing phases and elements may have used any of our builds. Put on one zero, their energies agreed within 0.13 meV per atom in nine of ten, but about one magnetic run in fifty ended in another state."}, "notes": ["A learned potential took the relaxation's first steps, and DFT finished it. No distortion of lower symmetry was looked for, except any that an order of spins or orbitals brings, so the crystal may be unstable against one.", "The values with spin–orbit coupling rest on a further run, with no atom moved. All the others leave it out. In our tests on six compounds, our DFT code and VASP differed by 0.01 eV per atom on average in the coupling's effect on the formation energy.", "The hull is built from a list of measured and predicted phases of these elements, in the same method. Most of those were relaxed by a learned potential and then loosely by DFT, which in a few left the potential's cell as it was.", "In our tests the cohesive energies of 22 transition metals missed by 0.4 eV per atom on average, and a compound carries its elements' errors in proportion.", "The states at the Fermi level are averaged over about 0.1 eV.", "A label such as Sc1 counts that element's sites, in the structure's order.", "The formation energy is relative to hcp Sc (ferromagnetic in r²SCAN, unlike the real metal; the moments lower that metal by about 40 meV per Sc atom) and fcc Au.", "Our list of phases has no other structure of this formula, so none was compared.", "The relaxed crystal is itself among the listed phases, one from the Materials Project."], "structure": {"cell": {"a": 6.552, "b": 4.671, "c": 8.334}, "sites": [["Sc", "4c", 0.016, 0.25, 0.1843], ["Sc", "4c", 0.1535, 0.25, 0.5781], ["Au", "4c", 0.2425, 0.25, 0.9018]], "relaxed_in": "r²SCAN", "before_relaxation": {"source": "a calculated one from the Materials Project", "space_group": "Pnma", "cell": {"a": 6.563, "b": 4.673, "c": 8.352}, "sites": [["Sc", "4c", 0.0172, 0.25, 0.1844], ["Sc", "4c", 0.1528, 0.25, 0.5775], ["Au", "4c", 0.2421, 0.25, 0.9011]]}}, "values": {"formation_energy_eV_per_atom": -0.715, "energy_above_hull_meV_per_atom": 0, "cohesive_energy_eV_per_atom": 4.54, "band_gap_eV": 0.0, "states_at_fermi_level_per_eV_per_atom": 0.57, "unenhanced_sommerfeld_coefficient_mJ_per_K2_per_mol_of_atoms": 1.34, "density_g_per_cm3": 7.47, "volume_Å3_per_atom": 21.26, "magnetic_order": "none", "formation_energy_with_spin_orbit_eV_per_atom": -0.758, "band_gap_with_spin_orbit_eV": 0.0, "states_at_fermi_level_with_spin_orbit_per_eV_per_atom": 0.51, "dimensions_of_bonding": 3, "is_polar": false, "nearest_neighbours_Å": {"Sc–Au": 2.7}, "neighbours": {"Sc1": "5 Au (1 at 2.78, 2 at 2.97 and 2 at 3.35 Å) and 8 Sc at 3.23 to 3.45 Å", "Sc2": "4 Au (1 at 2.70, 1 at 2.76 and 2 at 2.84 Å) and 8 Sc at 3.23 to 3.40 Å", "Au": "9 Sc (7 at 2.70 to 2.97 and 2 at 3.35 Å)"}, "lowest_mixture_of_other_formulas": [{"formula": "Sc3Au", "space_group": "Pnma", "share_of_atoms": 0.667, "formation_energy_eV_per_atom": -0.506, "structure_is_from": "Alexandria"}, {"formula": "ScAu", "space_group": "Cmcm", "share_of_atoms": 0.333, "formation_energy_eV_per_atom": -0.86, "structure_is_by_analogy": true}], "energy_above_that_mixture_meV_per_atom": -91}, "notes_on_the_results": {"notes": ["The ScAu in the mixture lies 5 meV per atom below a measured form, which is in space group Pm-3m (COD 1510291).", "No lower state came from starting with parallel or opposed spins."]}, "run_times": {"relaxation_and_ground_state": ["Our DFT code, r²SCAN single point, 10 runs (12 atoms): from 12 s (120 k-points, light settings) to 59 s (120 k-points, spin-polarised, light settings) on 4 vCPUs (Intel Xeon), summing to 4.4 min.", "Our DFT code, r²SCAN single point, 3 runs (spin-polarised, light settings): from 9 s (12 atoms, 120 k-points) to 36 s (24 atoms, 80 k-points) on 16 vCPUs, summing to 72 s.", "Our DFT code, r²SCAN relaxation (12 atoms, 144 k-points, 6 steps): 56 s on 4 vCPUs (Intel Xeon Platinum 8375C).", "Our DFT code, r²SCAN single point with band energies (12 atoms, 168 k-points, bands at 176 k-points): 14 s on 16 vCPUs (Intel Xeon).", "Our DFT code, r²SCAN single point with density of states (12 atoms, 90 k-points, 720-point k-mesh for the density of states): 45 s on 4 vCPUs (Intel Xeon Platinum 8259CL).", "Our DFT code, r²SCAN+SOC single point with density of states (12 atoms, 90 k-points, 720-point k-mesh for the density of states): 43 s on 16 vCPUs (AMD EPYC).", "Together these used 59 vCPU-minutes."]}}